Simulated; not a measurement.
{"formula": "ZnFeSnO4", "space_group": "Imma", "property": "surface energy and work function", "of": {"face": "(1 0 1)", "terminations": ["Fe, with Zn at 0.69 Å beneath it as cut", "Zn, with 4 O at 0.62 Å beneath it as cut"]}, "method": {"name": "r²SCAN on a slab", "program": "dft", "known_error": "In our r²SCAN tests on four faces of Fe and Ni, work functions were 0.25 to 1.0 eV too low, and Fe's mean surface energy matched measurement; other magnets' are untested."}, "notes": ["The slab was started in the crystal's magnetic order, and no other was tried at the face.", "The surface stress is rough: in our test on one face of a metal, it went from 0.8 to 1.9 N/m with the mesh and the thickness.", "The moments are sizes, for each element's outermost atoms, however deep those lie. Each is within a sphere whose radius is about 0.4 of its atom's shortest bond, so a change in that bond at the face changes the value by that alone.", "The cut breaks 9.0 Fe–O (2.10 to 2.18 Å) and 6.0 Zn–O (2.02 Å) bonds per nm², for the two new faces together.", "The slab's two sides differ, so its energy and stress are their means, and any pair of numbers is in the order of the terminations.", "The slab's atoms weren't shaken in DFT, so any distortion that orders the orbitals at the face may have been missed. In our tests with a U on six faces whose ions have a choice of orbitals, shaking lowered two surface energies, by 12 and 23%.", "The slab is bare and stoichiometric. A learned potential (PET-OMat) chose its cut and starting positions, from which r²SCAN relaxed it, with its middle held. A reconstruction may have been missed, and no other thickness was tried.", "The values leave out spin–orbit coupling.", "The remaining notes are on the crystal's structure and ground state.", "Without a U, r²SCAN can turn an insulating oxide or halide with moments into a metal.", "r²SCAN can give a metal moments that are too large, or that the real one lacks, and can choose the wrong order."], "caution": "Some of these results are doubtful; see the notes after them.", "values": {"mean_surface_energy_J_per_m2": 1.08, "work_function_eV": [3.84, 4.62], "mean_tensile_surface_stress_averaged_over_directions_N_per_m": -0.1, "outer_atoms_move_out_from_slab_middle_A": [{"Fe": 0.03}, {"Zn": -0.49}], "moment_within_spheres_of_topmost_atoms_μB": [{"Fe": 3.34}, {"Fe": 3.73}], "their_moment_within_spheres_in_the_crystal_μB": [{"Fe": 3.45}, {"Fe": 3.45}]}, "structure": {"cell": {"a": 5.952, "b": 6.271, "c": 8.792}, "sites": [["Zn", "4e", 0, 0.25, 0.6409], ["Fe", "4c", 0.25, 0.25, 0.25], ["Sn", "4a", 0, 0, 0], ["O", "8h", 0, 0.0138, 0.2333], ["O", "8i", 0.2349, 0.25, 0.002]], "relaxed_in": "r²SCAN", "starting_structure": "a calculated one from the Alexandria database", "slab": {"atoms": 84, "thickness_A": 14.8, "surface_cell": {"a": 6.27, "b": 10.62, "gamma": 90.0}}}, "ground_state": {"method": "r²SCAN", "program": "dft", "energy_above_hull_meV_per_atom": 71, "magnetic_order": "antiferromagnetic"}, "notes_on_the_results": {"notes": ["In r²SCAN+U (U = 2.5 eV on Fe) the crystal has a gap of 0.46 eV. Here it's relaxed and cut without the U, which our slabs keep only for closed shells, or for magnets with a clear gap. The slab's d or f electrons may still have settled in other orbitals than the crystal's, which isn't checked directly.", "Another cut of this face gives 1.05 J/m²."]}, "run_times": {"this_property": ["The learned potential PET-OMat, first guess at the structure, which DFT may not use (28 atoms): 15 s on 4 vCPUs (AMD EPYC).", "The learned potential PET-OMat, screening and relaxations of candidate slabs, 4 runs: from 80 s (at most 96 atoms, 1 face) to 5.5 min (at most 148 atoms, 5 faces) on 16 vCPUs (AMD EPYC), summing to 12 min.", "r²SCAN relaxation in a fixed cell, 5 runs (spin-polarised, cell with vacuum): from 4.6 min to 14 min (both of those: 84 atoms, 28 k-points, 6 steps) on 16 vCPUs (Intel Xeon), summing to 45 min.", "r²SCAN single point, 8 runs (spin-polarised): from 2.1 min (28 atoms, 756 k-points) to 14 min (84 atoms, 54 k-points, cell with vacuum) on 16 vCPUs, summing to 55 min.", "Together these used 30 vCPU-hours.", "These runs were for 5 cuts of its faces together."]}}